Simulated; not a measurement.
{"formula": "Ba2Ag(PO4)2", "space_group": "C2/m", "property": "dielectric response", "method": {"name": "r²SCAN finite displacements for the vibrations and the Born charges, by forces and Berry phases, and HSE06 perturbation theory for the electronic permittivity, at 0 K, in its magnetic order and averaged over that order's domains", "program": "dft", "known_error": "In our tests of this method on magnetic insulators in which HSE06 gave a value, most of them with a U, the electronic permittivity was typically 5% from the measured one (12 crystals, whose mean errors reached 10%), and the static one typically 7% (15, many measured at room temperature, whose mean errors reached 21%), but no tested crystal had a moment on a 4d or 5d metal."}, "notes": ["Perturbation theory here doesn't take r²SCAN with spin, so the electronic permittivity is HSE06's, on the same structure.", "The indices and the reflectance, at normal incidence, hold well below the gap and above the vibrations, and the polarisability is by Clausius and Mossotti's relation. A single permittivity is a mean over directions, and the single index and the reflectance follow from the mean electronic permittivity. The principal indices are listed lowest first, and the birefringence is their spread.", "Tensors have x along a and y in the plane of a and b, and a Born tensor is that of the atom at its site's listed position, with a row for each direction of the field. An element's sites are numbered in the structure's order.", "The listed frequencies are harmonic, at Γ and transverse, with each degenerate set given once. Stability away from Γ wasn't calculated.", "The remaining notes are on the crystal's structure and ground state.", "r²SCAN can choose the wrong magnetic order, or give one to a crystal that really has none."], "caution": "Some of these results are doubtful; see the notes after them.", "structure": {"cell": {"a": 12.289, "b": 5.302, "c": 6.878, "beta": 104.54}, "sites": [["Ag", "2a", 0, 0, 0], ["Ba", "4i", 0.3281, 0, 0.2878], ["P", "4i", 0.3589, 0, 0.7936], ["O", "4i", 0.242, 0, 0.6457], ["O", "4i", 0.4514, 0, 0.6829], ["O", "8j", 0.1348, 0.2649, 0.067]], "relaxed_in": "r²SCAN", "starting_structure": "a calculated one, made by putting other elements into a structure from the Materials Project or the Crystallography Open Database and relaxing it with the learned potential PET-OMat"}, "values": {"static_permittivity": 7.06, "electronic_permittivity": 3.05, "ionic_permittivity": 4.01, "refractive_index": 1.75, "principal_refractive_indices": [1.601, 1.758, 1.874], "birefringence": 0.273, "reflectance_below_the_gap": 0.074, "electronic_polarisability_Å3_per_formula_unit": 21.1, "static_permittivity_tensor": [[6.25, 0, 0.15], [0, 8.21, 0], [0.15, 0, 6.74]], "electronic_permittivity_tensor": [[2.96, 0, 0.23], [0, 3.51, 0], [0.23, 0, 2.7]], "born_charges_e": [{"site": "Ag", "mean": 1.88, "tensor": [[1.94, 0, 0.54], [0, 2.92, 0], [0.67, 0, 0.78]]}, {"site": "Ba", "mean": 2.68, "tensor": [[2.91, 0, -0.05], [0, 2.28, 0], [-0.04, 0, 2.86]]}, {"site": "P", "mean": 3.54, "tensor": [[2.45, 0, 0.67], [0, 4.72, 0], [-0.41, 0, 3.43]]}, {"site": "O1", "mean": -1.86, "tensor": [[-1.76, 0, -0.69], [0, -1.91, 0], [-0.33, 0, -1.92]]}, {"site": "O2", "mean": -1.68, "tensor": [[-2.05, 0, 0.13], [0, -1.16, 0], [0.49, 0, -1.83]]}, {"site": "O3", "mean": -1.81, "tensor": [[-1.27, -0.26, -0.16], [-0.26, -2.7, -0.75], [-0.02, -0.52, -1.47]]}], "infrared_active_frequencies_cm-1": [96, 107, 122, 137, 165, 181, 186, 268, 285, 435, 449, 525, 543, 596, 913, 927, 1003, 1084], "permittivity_that_each_adds": [0.09, 0.25, 0.27, 0.39, 1.01, 0.0, 0.57, 0.51, 0.13, 0.01, 0.04, 0.1, 0.09, 0.05, 0.28, 0.01, 0.12, 0.08], "other_optical_frequencies_cm-1": [71, 91, 104, 117, 159, 165, 191, 230, 248, 401, 423, 538, 550, 593, 923, 926, 1036, 1102], "highest_polar_longitudinal_frequency_cm-1": 1133}, "ground_state": {"method": "r²SCAN", "program": "dft", "energy_above_hull_meV_per_atom": 0, "magnetic_order": "antiferromagnetic"}, "notes_on_the_results": {"notes": ["Of the 4.01 that the ions add to the mean permittivity, 1.01 comes from the vibration at 165 cm⁻¹ (kinetic energy 49% O, 30% Ba and 17% P), 0.57 from that at 186 cm⁻¹ (65% O, 15% Ba and 14% P) and 0.51 from that at 268 cm⁻¹ (66% O and 29% Ag). The lowest vibration that adds 0.1 or more is at 107 cm⁻¹ (42% Ba, 41% Ag and 13% O), and adds 0.25. The polar vibrations' mean frequency, weighted by what each adds and taken over inverse squares, is 178 cm⁻¹. That leaves out those under 107 cm⁻¹, which together add only 0.09.", "The lowest optical vibration's kinetic energy is 73% Ba and 20% O, and the highest one's 58% O and 42% P.", "Where the gap without exact exchange is narrow or closed, as it is here, HSE06's electronic permittivity can be far off.", "The structure's symmetry forbids piezoelectricity.", "For comparison, the crystal was relaxed again and calculated wholly in PBEsol, with a U of 5 eV on Ag. Its volume there is 1.4% smaller. Its gap on the k-mesh is then 0.77 eV. That gives a mean electronic permittivity of 4.38 and a static one of 8.73, with the lowest vibration at 69 cm⁻¹. That relaxation, and any run in PBEsol with phonons or Berry phases, count in this record's times, but not in its values.", "The remaining notes are on the crystal's structure and ground state.", "Without a U, the gap in r²SCAN of a compound with moments on an open d shell can be several times too narrow."]}, "run_times": {"this_property": ["r²SCAN finite-difference Γ-point phonons with their ground state (26 atoms, 72 k-points, spin-polarised): 39 min on 16 vCPUs (Intel Xeon).", "r²SCAN single point with Berry-phase polarisation, 40 runs (26 atoms, 144 k-points, spin-polarised): 41 s to 3.9 min each on 16 vCPUs, summing to 80 min.", "HSE06 single point (26 atoms, 24 k-points, spin-polarised): 52 s on 16 vCPUs (Intel Xeon).", "HSE06 DFPT permittivity and Born charges with their ground state (26 atoms, 24 k-points, further k-points of its own for the field's response, spin-polarised): 19 min on 32 vCPUs (Intel Xeon).", "PBEsol+U single point, 4 runs (26 atoms, spin-polarised): from 9 s (24 k-points) to 23 s (128 k-points) on 16 vCPUs (AMD EPYC), summing to 64 s.", "PBEsol+U search for the lowest filling of the orbitals (26 atoms, 8 k-points, spin-polarised, light settings): 30 s on 4 vCPUs (AMD EPYC).", "PBEsol+U relaxation (26 atoms, 60 k-points, spin-polarised, 5 steps): 27 s on 16 vCPUs (AMD EPYC).", "PBEsol+U single point with band energies, 3 runs (26 atoms, 108 k-points, spin-polarised): from 26 s (bands at 15 k-points) to 82 s (bands at 179 k-points) on 16 vCPUs (AMD EPYC), summing to 2.3 min.", "PBEsol+U DFPT Γ-point phonons, permittivity and Born charges with their ground state (26 atoms, 75 k-points, further k-points of its own for the field's response, spin-polarised): 7.3 min on 16 vCPUs (Intel Xeon).", "Together these used 45 vCPU-hours."]}}